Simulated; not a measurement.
{"formula": "RuAsP", "space_group": "Pmn2_1", "property": "relaxed structure and formation energy", "method": {"name": "r²SCAN", "program": "dft", "known_error": "On compounds other than oxides and halides in our tests, it missed measured formation enthalpies by 0.06 eV per atom and volumes by 1.6% on average. Its competing phases and elements may have used one too. Put on one zero, their energies agreed within 0.13 meV per atom in nine of ten, but about one magnetic run in fifty ended in another state."}, "notes": ["A learned potential took the relaxation's first steps, and DFT finished it. No distortion of lower symmetry was looked for, except any that an order of spins or orbitals brings, so the crystal may be unstable against one.", "The hull is built from a list of measured and predicted phases of these elements, in the same method. Most of those were relaxed by a learned potential and then loosely by DFT, which in a few left the potential's cell as it was.", "In our tests the cohesive energies of 22 transition metals missed by 0.4 eV per atom on average, and a compound carries its elements' errors in proportion."], "caution": "Some of these results are doubtful; see the notes after them.", "structure": {"cell": {"a": 2.947, "b": 5.284, "c": 6.049}, "sites": [["Ru", "2a", 0, 0.2332, 0], ["As", "2a", 0, 0.4119, 0.3769], ["P", "2a", 0, 0.0772, 0.6367]], "relaxed_in": "r²SCAN", "before_relaxation": {"source": "a calculated one from the Open Quantum Materials Database", "space_group": "Pmn2_1", "cell": {"a": 2.955, "b": 5.32, "c": 6.085}, "sites": [["Ru", "2a", 0, 0.2327, 0], ["As", "2a", 0, 0.4117, 0.376], ["P", "2a", 0, 0.0778, 0.6385]]}}, "values": {"formation_energy_eV_per_atom": -0.565, "energy_above_hull_meV_per_atom": 6, "cohesive_energy_eV_per_atom": 4.75, "band_gap_eV": 0.6, "gap_is_direct": false, "least_direct_gap_eV": 1.04, "density_g_per_cm3": 7.3, "volume_Å3_per_atom": 15.7, "magnetic_order": "none", "dimensions_of_bonding": 3, "is_polar": true, "nearest_neighbours_Å": {"Ru–P": 2.35, "As–P": 2.37}, "neighbours": {"Ru": "3 P at 2.35 Å, 3 As (1 at 2.47 and 2 at 2.50 Å) and 2 Ru at 2.95 Å [RuP₃As₃ octahedron, angles 72 to 105°]", "As": "1 P at 2.37 Å and 3 Ru (1 at 2.47 and 2 at 2.50 Å)", "P": "3 Ru at 2.35 Å and 1 As at 2.37 Å"}, "lowest_mixture_of_other_formulas": [{"formula": "RuAs2", "space_group": "Pnnm", "share_of_atoms": 0.5, "formation_energy_eV_per_atom": -0.451, "structure_is_from": "the Materials Project"}, {"formula": "RuP2", "space_group": "Pnnm", "share_of_atoms": 0.5, "formation_energy_eV_per_atom": -0.69, "structure_is_from": "the Materials Project"}], "energy_above_that_mixture_meV_per_atom": 6}, "measured": ["Measured on RuPAs (phase not stated): band gap 0.8 eV.", "Measured on RuPAs (loellingite, Pnnm): density 7.41 g/cm³ (298 K)."], "notes_on_the_results": {"notes": ["With a gap as narrow as this crystal's, r²SCAN can put the wrong valley lowest, as it does in Ge.", "Through its 3 P, Ru shares corners with 6 Ru (Ru–P–Ru 77 to 125°). That count leaves out As.", "The formation energy is relative to hcp Ru, black As (not its usual form) and black P (measured enthalpies usually start from red P or else from white P, which lies higher).", "Another structure of this formula, one from the Materials Project in space group P2/m, lies 34 meV per atom above the crystal.", "The relaxed crystal is itself among the listed phases, one from OQMD.", "No moments survive from a start with parallel spins.", "The band gap is indirect, from a point near k = (0.15, 0.5, 0.47) to a point near k = (0.24, 0, 0). The least direct gap lies at a point near k = (0.25, 0, 0.27). Here k is in the reciprocal axes of the conventional cell.", "At its size, the gap in r²SCAN is typically 20 to 40% too narrow, by our tests, and can be under half the real one."]}, "run_times": {"relaxation_and_ground_state": ["The learned potential PET-MAD, first guess at the structure, which DFT may not use (6 atoms): 12 s on 4 vCPUs (AMD EPYC).", "r²SCAN single point, 3 runs (6 atoms): from 12 s (396 k-points) to 17 s (108 k-points, spin-polarised) on 4 vCPUs (AMD EPYC), summing to 45 s.", "r²SCAN relaxation (6 atoms, 200 k-points, 7 steps): 20 s on 4 vCPUs (AMD EPYC).", "r²SCAN single point with band energies, 3 runs (6 atoms, 270 k-points): from 11 s (bands at 22 k-points) to 24 s (bands at 232 k-points) on 4 vCPUs (AMD EPYC), summing to 47 s.", "Together these used 8.3 vCPU-minutes."]}}